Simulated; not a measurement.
{"formula": "Ba2Pd3AgIn4", "space_group": "P-4m2", "property": "relaxed structure and formation energy", "method": {"name": "r²SCAN", "program": "dft", "known_error": "On alloys and other crystals with few anions or none in our tests, it missed measured formation enthalpies by 0.05 eV per atom and volumes by 1.5% on average. Its competing phases and elements may have used any of our builds. Put on one zero, their energies agreed within 0.13 meV per atom in nine of ten, but about one magnetic run in fifty ended in another state."}, "notes": ["A learned potential took the relaxation's first steps, and DFT finished it. No distortion of lower symmetry was looked for, except any that an order of spins or orbitals brings, so the crystal may be unstable against one.", "The hull is built from a list of measured and predicted phases of these elements, in the same method. Most of those were relaxed by a learned potential and then loosely by DFT, which in a few left the potential's cell as it was.", "In our tests the cohesive energies of 22 transition metals missed by 0.4 eV per atom on average, and a compound carries its elements' errors in proportion.", "The states at the Fermi level are averaged over about 0.1 eV.", "A label such as Pd1 counts that element's sites, in the structure's order.", "The formation energy is relative to bcc Ba, fcc Pd (ferromagnetic in r²SCAN, unlike the real metal; the moments lower that metal by about 10 meV per Pd atom), fcc Ag and tetragonal In.", "Our list of phases has no other structure of this formula, so none was compared."], "values": {"formation_energy_eV_per_atom": -0.596, "energy_above_hull_meV_per_atom": 28, "cohesive_energy_eV_per_atom": 3.48, "band_gap_eV": 0.0, "states_at_fermi_level_per_eV_per_atom": 0.54, "unenhanced_sommerfeld_coefficient_mJ_per_K2_per_mol_of_atoms": 1.27, "density_g_per_cm3": 7.64, "volume_Å3_per_atom": 25.23, "magnetic_order": "none", "dimensions_of_bonding": 3, "is_polar": false, "nearest_neighbours_Å": {"Pd–In": 2.71, "Ag–In": 2.77, "Ba–Pd": 3.53}, "neighbours": {"Ba": "6 Pd (2 at 3.53 and 4 at 3.76 Å), 2 Ag at 3.53 Å and 9 In (4 at 3.66, 4 at 3.68 and 1 at 3.82 Å)", "Pd1": "4 In at 2.77 Å, 4 Ag at 3.46 Å and 4 Ba at 3.53 Å", "Pd2": "5 In (1 at 2.71 and 4 at 2.76 Å) and 4 Ba at 3.76 Å", "Ag": "4 In at 2.77 Å, 4 Pd at 3.46 Å and 4 Ba at 3.53 Å", "In1 and In2": "4 Pd at 2.76 Å, 4 In at 3.46 Å and 4 Ba at 3.66 Å", "In3": "3 Pd (1 at 2.71 and 2 at 2.77 Å), 2 Ag at 2.77 Å and 5 Ba (4 at 3.68 and 1 at 3.82 Å)"}, "lowest_mixture_of_other_formulas": [{"formula": "BaPdIn2", "space_group": "Cmcm", "share_of_atoms": 0.6, "formation_energy_eV_per_atom": -0.685, "structure_is_from": "the Materials Project"}, {"formula": "BaPd3In2", "space_group": "P6mm", "share_of_atoms": 0.3, "formation_energy_eV_per_atom": -0.707, "structure_is_from": "our own calculations"}, {"formula": "Ag", "share_of_atoms": 0.1}], "energy_above_that_mixture_meV_per_atom": 28}, "structure": {"cell": {"a": 4.899, "c": 10.514}, "sites": [["Ba", "2g", 0, 0.5, 0.2414], ["Pd", "1a", 0, 0, 0], ["Pd", "2g", 0, 0.5, 0.6203], ["Ag", "1b", 0.5, 0.5, 0], ["In", "1c", 0.5, 0.5, 0.5], ["In", "1d", 0, 0, 0.5], ["In", "2g", 0, 0.5, 0.8777]], "relaxed_in": "r²SCAN", "before_relaxation": {"source": "a calculated one from the Alexandria database", "space_group": "P-4m2", "cell": {"a": 4.915, "c": 10.732}, "sites": [["Ba", "2g", 0, 0.5, 0.2424], ["Pd", "1a", 0, 0, 0], ["Pd", "2g", 0, 0.5, 0.622], ["Ag", "1b", 0.5, 0.5, 0], ["In", "1c", 0.5, 0.5, 0.5], ["In", "1d", 0, 0, 0.5], ["In", "2g", 0, 0.5, 0.8766]]}}, "notes_on_the_results": {"notes": ["No lower state came from starting with parallel spins."]}, "run_times": {"relaxation_and_ground_state": ["The learned potential PET-MAD, first guess at the structure, which DFT may not use (10 atoms): 12 s on 4 vCPUs (AMD EPYC).", "r²SCAN single point, 5 runs (10 atoms): from 18 s (128 k-points, light settings) to 31 s (384 k-points) on 4 vCPUs (AMD EPYC), summing to 2.2 min.", "r²SCAN relaxation (10 atoms, 144 k-points, 6 steps): 40 s on 4 vCPUs (AMD EPYC).", "r²SCAN relaxation (10 atoms, 384 k-points, 5 steps): 28 s on 16 vCPUs (AMD EPYC).", "r²SCAN single point with band energies (10 atoms, 192 k-points, bands at 101 k-points): 18 s on 16 vCPUs (AMD EPYC).", "Together these used 25 vCPU-minutes."]}}